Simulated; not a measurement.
{"formula": "Ta5Sn2Si", "space_group": "I4/mcm", "property": "plasma frequency and Fermi velocity", "method": {"name": "r²SCAN", "program": "The DFT code and BoltzTraP2 26.3.1", "known_error": "In our tests on 28 metals, its plasma frequencies missed the measured ones by 13% in the median and were mostly too high, most of all in the magnets Fe and FeSn, at 1.7 and 2.6 times the measured."}, "notes": ["BoltzTraP2 interpolated the bands from 1188 irreducible k-points. The sums over the Fermi surface are at 300 K, without spin–orbit coupling. The plasma frequency is Drude's, unscreened. All electrons are taken to have one mean free path λ, which isn't calculated. Correlations that make electrons heavier are left out.", "The remaining notes are on the crystal's structure and ground state.", "r²SCAN puts grey tin, the reference for Sn, about 0.1 eV per atom too far below white tin, the metal (against the real difference in Mehl et al., arXiv:2010.07168). So a metal's formation energy can be about 0.1 eV too high for each Sn atom, as our fit to measured intermetallics also finds, with a wide scatter. That changes its energy above the hull only where elemental Sn is a competing phase."], "values": {"plasma_frequency_eV": 3.15, "rms_fermi_velocity_1e5_m_per_s": 4.08, "resistivity_times_mean_free_path_1e-16_ohm_m2": 21.7, "lowest_plasma_frequency_eV": 2.75, "highest_plasma_frequency_eV": 3.83, "resistivity_times_mean_free_path_along_best_axis_1e-16_ohm_m2": 16.1, "resistivity_times_mean_free_path_along_worst_axis_1e-16_ohm_m2": 26.4}, "structure": {"cell": {"a": 10.528, "c": 5.15}, "sites": [["Ta", "4b", 0, 0.5, 0.25], ["Ta", "16k", 0.0691, 0.2122, 0], ["Sn", "8h", 0.1695, 0.6695, 0], ["Si", "4a", 0, 0, 0.25]], "relaxed_in": "r²SCAN", "starting_structure": "a guess, made by putting other elements into another crystal's structure, and relaxing or resizing it with learned potentials"}, "ground_state": {"method": "r²SCAN", "program": "dft", "energy_above_hull_meV_per_atom": 50, "magnetic_order": "none"}, "notes_on_the_results": {"notes": ["The plasma frequency is 2.75 eV in the ab plane and 3.83 along c, with a root mean square of 3.15. On their own k-mesh, these sums have 0.41 states per eV and atom at the Fermi level.", "The resistivity times λ is 26.4 × 10⁻¹⁶ Ω m² in the ab plane and 16.1 along c, with a harmonic mean of 21.7."]}, "run_times": {"this_property": ["r²SCAN single point with band energies, 9 runs (16 atoms, 160 k-points): from 9 s (bands at 42 k-points) to 66 s (bands at 320 k-points) on 16 vCPUs, summing to 5.1 min.", "BoltzTraP2, band interpolation and Boltzmann transport, 5 runs (16 atoms, 9 bands): from 3 s (42 irreducible k-points) to 14 s (1,188 irreducible k-points) on 4 vCPUs, summing to 31 s.", "Together these used 83 vCPU-minutes."]}}